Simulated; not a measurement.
{"formula": "SrRh(BO3)2", "space_group": "R-3", "property": "orbital make-up of the electronic states", "method": {"name": "r²SCAN, with Löwdin's projections of the states", "program": "our DFT code", "known_error": "In our tests on 61 crystals, our DFT code and VASP agreed within 0.05 eV on a centre and 1 point on a share nine times in ten, but another choice of orbitals often changes a share by 10 to 60% of itself, and typically moves a centre by 0.1 eV, or by 0.3 for an early metal's d and 0.7 for a metal's p."}, "notes": ["Our DFT code projects the states on free atoms' orbitals, made orthogonal by Löwdin's method, and our own script averages over energy, so counts and shares are approximate.", "A shell's centre is the mean energy of the middle 80% of its filled states, over all its element's atoms, and its marks are the means around their 10% and 90% points. Its count includes its share of the bonds, so a formally empty shell has one too.", "What a shell has below the lowest energy that is counted, as in the 2s bands of N, O and F, is left out, so its count can be short.", "Energies are from the Fermi level, and states are counted down to −12 eV. A shell may have gaps between its marks, so its centre is a mean and needn't be a level. Weight in a distant band can pull a mark far out, and the centre too.", "Densities of states are of both spins, and are converged to about 5%, except beside narrow peaks and in dips. Those at the Fermi level are averaged over about 0.1 eV, so beside a steep edge they take in its tail.", "The rest of the states lies in shells that aren't named, such as most elements' outer s, or in no orbital, as between the atoms. Most metals' empty p shells aren't projected on, so their neighbours' counts and shares take in part of that weight.", "The empty d shell of Sr is projected on for the shares, and not for the counts.", "The d shell of Sr is wide enough to take in part of the neighbours' states, so its weight at the Fermi level can be too high.", "The remaining notes are on the crystal's structure and ground state.", "Without a U, r²SCAN can turn an insulating oxide or halide with moments into a metal.", "r²SCAN can give a metal moments that are too large, or that the real one lacks, and can choose the wrong order."], "caution": "The crystal's structure or ground state is in some doubt; see the notes after the results.", "values": {"filled_shells": {"Rh 4d": {"electrons_per_atom": 7.0, "centre_eV": -2.93, "lower_mark_eV": -7.0, "upper_mark_eV": -0.2}, "B 2p": {"electrons_per_atom": 1.0, "centre_eV": -5.3, "lower_mark_eV": -6.8, "upper_mark_eV": -2.4}, "O 2p": {"electrons_per_atom": 4.9, "centre_eV": -3.77, "lower_mark_eV": -6.9, "upper_mark_eV": -1.3}}, "states_at_the_fermi_level_per_eV_per_atom": 0.33, "mean_states_per_eV_per_atom_in_ranges_from_the_fermi_level": {"−1.5 to 0 eV": 0.39, "−0.3 to 0 eV": 0.59, "0 to 0.3 eV": 0.15, "0 to 1.5 eV": 0.068}, "shares_at_the_fermi_level_percent": {"Rh 4d": 55, "O 2p": 39, "B 2p": 2, "Sr 4d": 1, "the rest": 3}, "states_at_the_fermi_level_per_eV_per_atom_of_its_element": {"Sr 4d": 0.039, "Rh 4d": 1.8, "B 2p": 0.035, "O 2p": 0.22}}, "structure": {"cell": {"a": 4.868, "c": 16.628}, "sites": [["Sr", "3a", 0, 0, 0], ["Rh", "3b", 0, 0, 0.5], ["B", "6c", 0, 0, 0.2306], ["O", "18f", 0.0326, 0.4074, 0.902]], "relaxed_in": "r²SCAN", "starting_structure": "a calculated one from the Alexandria database"}, "ground_state": {"method": "r²SCAN", "program": "our DFT code", "energy_above_hull_meV_per_atom": 88, "magnetic_order": "ferromagnetic", "kind_of_order_is_decided_in_this_method": false}, "notes_on_the_results": {"notes": ["Within 1.5 eV of the Fermi level the density of states, per eV and atom and averaged over about 0.1 eV, is highest (0.78) at −0.35 eV. It stays above half of that from −0.58 to −0.03 eV. Within 1.5 eV of the Fermi level it is lowest (0.000) at +1.45 eV.", "The remaining notes are on the crystal's structure and ground state.", "The magnetic order is undecided, since the lowest states are too close to rank with confidence.", "The Rh ions lie on a symmetry axis and, by a rough count from the net moment, may have their d level partly filled. Uniform strains that split it led to no clearly lower state, but no run started from a Jahn–Teller distortion that alternates from ion to ion. So r²SCAN could have missed a gap that needs such a distortion, or an order of the orbitals or charges.", "The ground state leaves out spin–orbit coupling, which is strong on Rh, and can change or remove the moments, and with them the order and any gap."]}, "run_times": {"this_property": ["Our DFT code, r²SCAN single point with density of states, 2 runs (10 atoms, 9×9×9 k-mesh, 16×16×16 k-mesh for the density of states, spin-polarised): 50 to 58 s each on 16 vCPUs (AMD EPYC).", "Of these, the runs added for the analysis of the shells (methods run: r²SCAN) used 13 vCPU-minutes.", "Of these, the runs added for the analysis of the Fermi level (methods run: r²SCAN) used 15 vCPU-minutes.", "A calculation may also rest on runs that weren't added for it."]}}